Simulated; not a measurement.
{"formula": "Mg3(PO4)2", "space_group": "P2_1/c", "property": "relaxed structure and ground state", "method": {"name": "r²SCAN", "program": "VASP 6.6.1", "in_general": "The crystal is relaxed with density functional theory in VASP, a plane-wave PAW code, using r²SCAN, a meta-GGA functional, with spin. DFT starts from a learned potential's guess (PET-MAD or PET-OMat) where that lies near the starting structure, and from the starting structure too where the guess goes far. A few collinear magnetic orders are tried wherever a moment survives, and the relaxation keeps the starting symmetry unless such an order lowers it. All this is at 0 K, for perfectly ordered crystals, without zero-point energy, spin–orbit coupling, a Hubbard U or long-range dispersion forces. VASP gives the energies, forces and stresses, and our own optimiser moves the atoms and the cell, with the stress corrected for the finite cutoff."}, "structure": {"cell": {"a": 5.078, "b": 8.19, "c": 8.833, "beta": 120.93}, "sites": [["Mg", "2a", 0, 0, 0], ["Mg", "4e", 0.0113, 0.1437, 0.6073], ["P", "4e", 0.3365, 0.6952, 0.3012], ["O", "4e", 0.1824, 0.6352, 0.7395], ["O", "4e", 0.1923, 0.575, 0.1452], ["O", "4e", 0.2602, 0.6451, 0.442], ["O", "4e", 0.3168, 0.1987, 0.123]], "relaxed_in": "r²SCAN", "starting_structure": "a measured one from the Crystallography Open Database", "before_relaxation": {"space_group": "P2_1/c", "cell": {"a": 5.071, "b": 8.282, "c": 8.832, "beta": 120.93}, "sites": [["Mg", "2a", 0, 0, 0], ["Mg", "4e", 0.0175, 0.1432, 0.6095], ["P", "4e", 0.3359, 0.6946, 0.3004], ["O", "4e", 0.1878, 0.6371, 0.7408], ["O", "4e", 0.1914, 0.5759, 0.1455], ["O", "4e", 0.2599, 0.6446, 0.4411], ["O", "4e", 0.3226, 0.1995, 0.1262]]}}, "values": {"volume_Å3_per_atom": 12.12, "density_g_per_cm3": 2.77, "formation_energy_eV_per_atom": -2.867, "cohesive_energy_eV_per_atom": 5.51, "band_gap_eV": 5.96, "least_direct_gap_eV": 5.98, "magnetic_order": "none"}, "measured": ["Measured at 296 K: a = 5.071 Å, b = 8.282 Å, c = 8.832 Å and β = 120.93° (Hong et al., Acta Crystallographica C, 2010; COD 2017953). The relaxed volume is 1.0% smaller. In the measured cell, the relaxed fractional coordinates put every atom within 0.03 Å of its measured place."], "notes_on_the_results": {"notes": ["Relaxed Mg₃(PO₄)₂: space group P2_1/c, 26 atoms in the primitive cell, 12.12 Å³ per atom, 2.77 g/cm³", "Neighbours: Mg1 has 6 O (2 at 2.03, 2 at 2.13 and 2 at 2.15 Å) [MgO₆ octahedron, angles 81 to 99°]. Mg2 has 5 O at 1.96 to 2.11 Å. P has 4 O (1 at 1.53, 2 at 1.54 and 1 at 1.55 Å). O1, O2, O3 and O4 have 1 P at 1.53 to 1.55 Å and 2 Mg at 1.96 to 2.15 Å. The shortest Mg–Mg distance is 2.99 Å.", "Formation energy: −2.867 eV per atom, from hcp Mg (space group P6_3/mmc), black P (space group Cmce; measured enthalpies usually start from red P or else from white P, which lies higher) and O₂ molecules.", "Cohesive energy: 5.51 eV per atom, from free atoms. The elements' own are Mg 1.71, P 3.40, O 2.81.", "Magnetism: no moments survive from a start with parallel spins.", "Band gap (r²SCAN): 5.96 eV, indirect, from a point near k = (0, 0, 0.33) to Γ. At their nearest, the two edges' k-points lie 0.28 Å⁻¹ apart. The least direct gap is 5.98 eV, at Γ. Here k is in the reciprocal axes of the conventional cell."]}, "run_times": {"this_calculation": ["VASP, r²SCAN single point (26 atoms, 16 k-points, spin-polarised, light settings): 4.9 min on 4 vCPUs (AMD EPYC).", "VASP, r²SCAN single point (26 atoms, 72 k-points): 3.6 min on 16 vCPUs (AMD EPYC).", "The learned potential PET-OMat, finite-difference Hessian to precondition DFT's relaxation (26 atoms): 24 s on 4 vCPUs (AMD EPYC).", "VASP, r²SCAN relaxation (26 atoms, 16 k-points, 2 steps): 2.9 min on 16 vCPUs (AMD EPYC).", "VASP, r²SCAN single point with band energies (26 atoms, 36 k-points, bands at 126 k-points): 9.8 min on 16 vCPUs (Intel Xeon).", "Together these used 4.7 vCPU-hours."]}}